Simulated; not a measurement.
{"formula": "SrCe2ZnN4", "space_group": "Cmcm", "property": "effective masses", "method": {"name": "r²SCAN without spin–orbit coupling or phonons, as the bare bands' conductivity masses, averaged over each edge's carriers at 300 K", "program": "The DFT code and BoltzTraP2 26.3.1"}, "notes": ["A carrier's mass is the harmonic mean over directions.", "The distance to the next band is the least at one k-point, among the states within 0.1 eV of the edge.", "Coordinates of k are in the reciprocal axes of the conventional cell.", "The remaining notes are on the crystal's structure and ground state.", "The gap in r²SCAN is typically 20 to 30% too narrow, by our tests."], "caution": "Some of these results are doubtful; see the notes after them.", "structure": {"cell": {"a": 3.585, "b": 11.808, "c": 11.782}, "sites": [["Sr", "4c", 0, 0.0995, 0.25], ["Ce", "8f", 0, 0.3686, 0.0533], ["Zn", "4c", 0, 0.833, 0.25], ["N", "4a", 0, 0, 0], ["N", "4c", 0, 0.4291, 0.25], ["N", "8f", 0, 0.2565, 0.6077]], "relaxed_in": "r²SCAN", "starting_structure": "a calculated one from the Alexandria database"}, "values": {"electron_mass_mₑ": 10, "electron_masses_by_direction_mₑ": {"along a": 4.8, "along b": 18, "along c": 31}, "electron_density_of_states_mass_mₑ": 12, "effective_density_of_conduction_states_at_300_K_per_cm3": 1.1e+21, "conduction_bottom_at": "near k = (0, 0.5, 0)", "distance_to_the_next_conduction_band_eV": 0.0, "hole_mass_mₑ": 1.6, "hole_masses_by_direction_mₑ": {"along a": 0.97, "along b": 1.4, "along c": 6.6}, "hole_density_of_states_mass_mₑ": 4.4, "effective_density_of_valence_states_at_300_K_per_cm3": 2.3e+20, "valence_top_at": "near k = (0.5, 0.5, 0.33)", "distance_to_the_next_valence_band_eV": 0.0}, "ground_state": {"method": "r²SCAN", "program": "dft", "energy_above_hull_meV_per_atom": 0, "magnetic_order": "none"}, "notes_on_the_results": {"notes": ["HSE06 puts the conduction bottom at zone-boundary point k = (0, 1, 0), so the electrons' masses may differ from these.", "The conduction band may be cerium's 4f, which r²SCAN misplaces."], "on_the_method": {"known_error": "We have no test on bands as narrow as its electrons', whose masses depend strongly on the functional, and whose real carriers often hop as small polarons."}}, "run_times": {"this_property": ["r²SCAN single point with band energies, 5 runs (16 atoms, 48 k-points): from 6 s (bands at 54 k-points) to 27 s (bands at 320 k-points) on 16 vCPUs (AMD EPYC), summing to 80 s.", "r²SCAN single point with band energies (16 atoms, 48 k-points, bands at 2 k-points): 13 s on 4 vCPUs (AMD EPYC).", "BoltzTraP2, band interpolation and Boltzmann transport (16 atoms, 22 bands, 527 irreducible k-points): 10 s on 4 vCPUs (AMD EPYC).", "Together these used 23 vCPU-minutes."]}}